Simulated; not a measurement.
{"property": "how strain changes a hop's barrier", "host": "germanium", "formula": "Ge", "defect": "an interstitial S", "symbol": "S_i", "method": "Plane-wave PAW DFT, in a supercell of 256 sites with one k-point away from Γ, Gaussian smearing of 0.01 eV and no symmetry, at 0 K and without vibrations, dispersion or spin–orbit coupling. The starts are the lowest form and the highest saddle of the lowest path for long-range travel that a search with elastic bands had found in r²SCAN, without strain and with an older build. r²SCAN relaxed the atoms to 0.005 eV/Å without strain, and to 0.01 at each strain of the series. The saddle, to twice those forces, came from a minimum-mode search that tested its curvature and order once but not its ends, and was mostly followed by relaxations across that mode and our own Newton steps along it. HSE06, PBEsol and DD-r²SCAN each moved the atoms again, without strain. Each method has its own lattice and elastic constants, and its cutoff's middle is 450 eV in r²SCAN, 390 eV in HSE06, 390 eV in PBEsol and 450 eV in DD-r²SCAN. DD-r²SCAN is a dielectric-dependent global hybrid on r²SCAN, whose 5.8% of exact exchange is the inverse of r²SCAN's optical permittivity. Each relaxed cell was searched for lower electronic states. A strained one starts from the unstrained structure and magnetic order, so another form may come lower under strain. Dipoles come from the stress less the perfect supercell's, averaged over the defect's own symmetry.", "known_error": "This kind missed its check against measurements. The main methods missed five measured migration volumes, all small, by 93% of their mean size on average. Only one was in a host with a gap, germanium, where r²SCAN has the right sign but over twice the size. No saddle's anisotropy was checked. A migration volume can depend on the supercell's size, mostly in oxides and Ge. In r²SCAN a larger supercell changed 13 of 77 migration volumes by over 10% and 0.5 Å³, with a median of 19% among those. Ten of them were among the 32 in oxides, and two among the five in Ge.", "definitions": "Strain and stress are positive in tension. The conventional cell's a lies along x and its b in the plane of x and y, and tensors are listed as xx, yy, zz, yz, xz and xy. The elastic dipole is minus the formation energy's slope in the strain, with the atoms' chemical potentials fixed. The relaxation volume is that energy's slope in the pressure, where 1 Å³ is 6.24 meV/GPa. It's the crystal's change of volume at a fixed number of sites. An atom's listed neighbours are only its nearest, and may leave out bonds that are over about a tenth longer. Germanium's gap and conduction edge are taken at L, as in the real crystal, though a method can put Γ lower. The barrier is the saddle's energy over the lowest form's, which needn't lie beside it, and leaves out the defect's formation. The migration dipole is the saddle's less the mean over the lowest form's orientations, and a positive migration volume means that pressure raises the barrier. Under biaxial strain the crystal is a film on the named plane with a free face, and under uniaxial stress a bar along the named direction with free sides, both by linear elasticity. Planes or directions that are alike in r²SCAN are listed apart where another method tells them apart. They may be alike only by chance. Otherwise that method's state has less symmetry, or a slight distortion was averaged away in r²SCAN, and then which of them is singled out is arbitrary. Slopes are for the printed orientation under each equivalent plane or direction. The series takes at each sign the one that lowers the energy most, as if the defect could turn, and does so for the form and the saddle separately, so it gives the easiest copy of this hop, which needn't be enough for long-range travel. The barrier's slopes hold only while a strain splits the lowest form's orientations by less than kT.", "notes": ["In this host relaxation volumes, and the slopes that follow from them, depend on the supercell's size. In r²SCAN a larger supercell changed 9 of 13 tested states' relaxation volumes in this host by 12 to 36%.", "This charge needn't be the stable one at a given Fermi level.", "PBEsol has no value for the saddle, since its spin was shared out differently.", "In r²SCAN the search for lower electronic states lowered the saddle by 0.03 eV, and the values are for that lower state.", "The series has no value for the saddle at a biaxial strain of +2%, since a carrier left the defect and spread over the supercell."], "host_crystal": {"space_group": "Fd-3m", "a_b_c_Å": {"r²SCAN": [5.676, 5.676, 5.676], "HSE06": [5.686, 5.686, 5.686], "PBEsol": [5.676, 5.676, 5.676], "DD-r²SCAN": [5.667, 5.667, 5.667]}, "volume_per_atom_Å3": {"r²SCAN": 22.86, "HSE06": 22.98, "PBEsol": 22.85, "DD-r²SCAN": 22.75}, "bulk_modulus_GPa": {"r²SCAN": 72, "HSE06": 72, "PBEsol": 68, "DD-r²SCAN": 74}, "elastic_constants_in_r²SCAN_GPa": {"C11": 127, "C12": 44, "C44": 67}, "band_gap_eV": {"r²SCAN": 0.43, "HSE06": 0.74, "PBEsol": 0.09, "DD-r²SCAN": 0.67}, "gap_under_pressure_meV_per_GPa": {"r²SCAN": 46.5, "HSE06": 50.6, "PBEsol": 44.1, "DD-r²SCAN": 48.3}}, "lowest_form": {"charge": 0, "net_spin_μB": 0, "structure_in_r²SCAN": {"point_group_within_0.04_Å": "2", "in_words": "One S lies between the sites, with 2 Ge at 2.19 Å. One Ge has 1 S at 2.19 Å and 3 Ge at 2.41 to 2.46 Å, and lies 0.70 Å from a site of Ge, which in the perfect crystal has 4 neighbours at a mean 2.46 Å. The host's other largest moves are Ge by 0.70 Å, Ge by 0.33 Å and Ge by 0.33 Å.", "nearest_atoms_Å": ["Ge -0.56 -0.18 0.92", "S 0.56 0.18 -0.92", "Ge 1.70 2.02 -1.29", "Ge -1.66 1.66 2.02", "Ge 1.23 -1.32 2.09", "Ge -1.79 -1.43 -0.82", "Ge 2.92 0.29 -2.54"]}, "Bader_charges_and_volumes_in_r²SCAN": "S -0.92 e and 24.1 Å³; Ge +0.26 e and 20.6 Å³", "elastic_dipole_eV": {"r²SCAN": [11.1, 11.0, 11.0, -5.2, -6.6, 6.6], "HSE06": [10.8, 10.6, 10.6, -5.1, -6.5, 6.5], "PBEsol": [9.8, 9.6, 9.6, -4.4, -5.7, 5.7], "DD-r²SCAN": [11.3, 11.2, 11.2, -5.3, -6.7, 6.7]}, "relaxation_volume_Å3": {"r²SCAN": 24.7, "HSE06": 23.7, "PBEsol": 22.8, "DD-r²SCAN": 24.4}}, "saddle": {"charge": 0, "net_spin_μB": 0, "structure_in_r²SCAN": {"point_group_within_0.04_Å": "1", "in_words": "One S lies between the sites, with 3 Ge at 2.19 to 2.45 Å. One Ge has 1 S at 2.19 Å and 2 Ge at 2.38 Å, and lies 0.82 Å from a site of Ge, which in the perfect crystal has 4 neighbours at a mean 2.46 Å. The host's other largest moves are Ge by 0.59 Å and Ge by 0.32 Å. The largest moments, in μB, are 0.39 on Ge and -0.20 on Ge.", "nearest_atoms_Å": ["Ge 0.11 1.08 -0.15", "S -0.11 -1.08 0.15", "Ge -1.41 -1.53 -1.69", "Ge 1.89 1.90 -1.50", "Ge -1.22 1.99 1.60", "Ge 1.88 -1.24 1.57"]}, "Bader_charges_and_volumes_in_r²SCAN": "S -0.88 e and 23.0 Å³; Ge +0.21 e and 22.5 Å³", "elastic_dipole_eV": {"r²SCAN": [11.4, 17.5, 10.5, 2.6, 2.4, 3.0], "HSE06": [10.7, 16.3, 9.5, 3.1, 2.0, 3.4], "DD-r²SCAN": [11.3, 17.2, 10.4, 2.7, 2.6, 3.1]}, "relaxation_volume_Å3": {"r²SCAN": 29.3, "HSE06": 27.0, "DD-r²SCAN": 28.2}}, "hop": {"largest_moves_between_its_ends": "S by (0.7, 0.7, 1.4) Å and Ge by (-0.8, 0.0, -0.8) Å", "barrier_eV": {"r²SCAN": 1.32, "HSE06": 1.45, "DD-r²SCAN": 1.38}, "migration_dipole_eV": {"r²SCAN": [0.3, 6.4, -0.5, 2.6, 2.4, 3.0], "HSE06": [0.1, 5.6, -1.2, 3.1, 2.0, 3.4], "DD-r²SCAN": [0.1, 6.0, -0.8, 2.7, 2.6, 3.1]}, "migration_volume_Å3": {"r²SCAN": 4.6, "HSE06": 3.3, "DD-r²SCAN": 3.8}, "slopes_of_the_barrier": {"meV_per_%_of_biaxial_strain": {"(0 0 1)": {"r²SCAN": -71, "HSE06": -64, "DD-r²SCAN": -66}, "(0 1 0)": {"r²SCAN": 47, "HSE06": 50, "DD-r²SCAN": 49}, "(1 0 0)": {"r²SCAN": -57, "HSE06": -44, "DD-r²SCAN": -51}}, "meV_per_%_of_strain_under_uniaxial_stress": {"[1 1 0]": {"r²SCAN": -66, "HSE06": -67, "DD-r²SCAN": -64}, "[1 -1 0]": {"r²SCAN": -4, "HSE06": 4, "DD-r²SCAN": -1}, "[1 0 -1]": {"r²SCAN": 47, "HSE06": 45, "DD-r²SCAN": 50}, "[0 1 1]": {"r²SCAN": -54, "HSE06": -53, "DD-r²SCAN": -53}, "[1 0 1]": {"r²SCAN": -1, "HSE06": 4, "DD-r²SCAN": -2}, "[0 1 -1]": {"r²SCAN": -2, "HSE06": 10, "DD-r²SCAN": 3}}}, "classical_rates_with_an_assumed_prefactor_of_1e13_per_s": {"at_400_°C": {"log10_of_hops_per_s": {"r²SCAN": 3.1, "HSE06": 2.2, "DD-r²SCAN": 2.7}, "factor_at_1_GPa_of_pressure": {"r²SCAN": 0.61, "HSE06": 0.7, "DD-r²SCAN": 0.66}, "range_of_the_methods_in_decades": 0.9}}}, "agreement_of_the_methods": "Each of the defect's volumes and slopes has 3 to 4 methods. Of the 10 that aren't close to zero, they differ on the sign of 1 (the uniaxial slope for the barrier on [0 1 -1]), and their range is a median 9% of the largest size.", "series_in_r²SCAN": {"hydrostatic_pressure": {"volume_change_%": [-1.5, 0.0, 1.5], "pressure_GPa": [1.12, 0.0, -1.04], "lowest_form": {"change_in_formation_energy_meV": [168, 0, -163], "mean_distance_from_S_to_its_2_nearest_Ge_Å": [2.186, 2.19, 2.193]}, "saddle": {"change_in_formation_energy_meV": [196, 0, -204], "mean_distance_from_S_to_its_3_nearest_Ge_Å": [2.308, 2.312, 2.308]}, "barrier_eV": [1.351, 1.323, 1.282]}, "biaxial_strain_on_(0 0 1)_unless_another_is_named": {"strain_%": [-2.0, -1.0, 0.0, 1.0, 2.0], "stress_GPa": [-3.03, -1.46, 0.0, 1.35, 2.52], "volume_change_per_unit_strain": 1.3, "lowest_form": {"plane": ["(1 0 0)", "(1 0 0)", null, "(0 0 1)", "(0 0 1)"], "change_in_formation_energy_meV": [286, 143, 0, -144, -288], "mean_distance_from_S_to_its_2_nearest_Ge_Å": [2.183, 2.186, 2.19, 2.193, 2.196]}, "saddle": {"plane": ["(0 1 0)", "(0 1 0)", null, "(0 0 1)", null], "change_in_formation_energy_meV": [169, 92, 0, -233, null], "mean_distance_from_S_to_its_3_nearest_Ge_Å": [2.291, 2.302, 2.312, 2.304, null]}, "barrier_eV": [1.206, 1.272, 1.323, 1.234, null]}, "uniaxial_stress_along_[1 1 0]_unless_another_is_named": {"strain_%": [-1.0, 0.0, 1.0], "stress_GPa": [-1.42, 0.0, 1.34], "volume_change_per_unit_strain": 0.64, "lowest_form": {"direction": ["[1 -1 0]", null, "[1 1 0]"], "change_in_formation_energy_meV": [2, 0, -137], "mean_distance_from_S_to_its_2_nearest_Ge_Å": [2.189, 2.19, 2.192]}, "saddle": {"direction": ["[1 0 -1]", null, "[1 1 0]"], "change_in_formation_energy_meV": [20, 0, -141], "mean_distance_from_S_to_its_3_nearest_Ge_Å": [2.31, 2.312, 2.314]}, "barrier_eV": [1.341, 1.323, 1.319]}}, "run_times": ["r²SCAN relaxation and search for lower states of the perfect supercell, in the DFT code (256 atoms): 252 s on 32 vCPUs (AMD EPYC).", "r²SCAN relaxation and search for lower states, in the DFT code (257 atoms): 326 s on 32 vCPUs (Intel Xeon).", "r²SCAN relaxations and searches for lower states under strain of the perfect supercell, in the DFT code, 7 runs (256 atoms): 372 to 763 s each on 32 vCPUs (AMD EPYC).", "r²SCAN relaxations and searches for lower states under strain, in the DFT code (257 atoms): 2,088 s on 32 vCPUs (AMD EPYC).", "r²SCAN saddle search and search for lower states, in the DFT code (257 atoms): 6,771 s on 32 vCPUs (AMD EPYC).", "r²SCAN saddle searches and searches for lower states under strain, in the DFT code (257 atoms): 16,289 s on 32 vCPUs (AMD EPYC).", "HSE06 relaxation and search for lower states of the perfect supercell, in the DFT code (256 atoms): 84 s on one H200.", "HSE06 relaxation and search for lower states, in the DFT code (257 atoms): 91 s on one H100.", "HSE06 saddle search and search for lower states, in the DFT code (257 atoms): 182 s on one H100.", "PBEsol relaxation and search for lower states of the perfect supercell, in the DFT code (256 atoms): 150 s on 32 vCPUs (AMD EPYC).", "PBEsol relaxation and search for lower states, in the DFT code (257 atoms): 250 s on 32 vCPUs (AMD EPYC).", "PBEsol saddle search and search for lower states, in the DFT code (257 atoms): 3,908 s on 32 vCPUs (AMD EPYC).", "DD-r²SCAN relaxation and search for lower states of the perfect supercell, in the DFT code (256 atoms): 108 s on one H200.", "DD-r²SCAN relaxation and search for lower states, in the DFT code (257 atoms): 111 s on one H100.", "DD-r²SCAN saddle search and search for lower states, in the DFT code (257 atoms): 161 s on one H100."]}